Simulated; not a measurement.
{"formula": "BaAg2ZrS4", "space_group": "I222", "property": "band gap under pressure", "method": {"name": "r²SCAN+rVV10, from cells of slightly less and more volume with the shape and atoms relaxed, at 0 K", "program": "dft", "known_error": "In our tests of r²SCAN on nine mostly stiff crystals without moments, the gap's dE/d ln V was on average 1.0 eV from the measured one and its dE/dP 7 meV per GPa, though a soft crystal's error per GPa can be many times that."}, "notes": ["The remaining notes are on the crystal's structure and ground state.", "r²SCAN+rVV10 puts Cu's and Ag's filled d levels too high, so such a compound's gap is typically 0.6 to 1.1 eV too narrow, and can close."], "structure": {"cell": {"a": 6.613, "b": 7.245, "c": 8.259}, "sites": [["Ag", "4i", 0, 0, 0.3257], ["Ba", "2b", 0.5, 0, 0], ["Zr", "2d", 0, 0.5, 0], ["S", "8k", 0.1997, 0.3009, 0.1729]], "relaxed_in": "r²SCAN+rVV10", "starting_structure": "a calculated one from the Alexandria database"}, "values": {"gap_slope_with_pressure_meV_per_GPa": -107, "gap_slope_with_log_volume_eV": 4.44, "least_direct_gap_slope_with_log_volume_eV": 3.09, "hydrostatic_bulk_modulus_GPa": 41.5}, "ground_state": {"method": "r²SCAN+rVV10", "program": "dft", "energy_above_hull_meV_per_atom": 71, "band_gap_eV": 1.08, "magnetic_order": "none"}, "notes_on_the_results": {"notes": ["With 2% less and more volume (steps of 0.02 in ln V), and the shape and atoms relaxed, the pressure changes by +0.88 and −0.78 GPa, which is a bulk modulus of 41.5 GPa. Each 1% of volume changes a by 0.15%, b by 0.44% and c by 0.41%.", "The r²SCAN+rVV10 gap changes by −89 meV when squeezed and by +89 meV when stretched, so dE/d ln V is 4.44 eV and dE/dP is −107.0 meV per GPa.", "The least direct gap changes by −63 meV when squeezed and by +61 meV when stretched, so its dE/d ln V is 3.09 eV and its dE/dP is −74.4 meV per GPa."]}, "run_times": {"this_property": ["r²SCAN+rVV10 relaxation in a fixed cell, 8 runs (8 atoms, 192 k-points): from 9 s (2 steps) to 17 s (5 steps) on 16 vCPUs (AMD EPYC), summing to 1.7 min.", "r²SCAN+rVV10 single point with band energies, 3 runs (8 atoms, bands at 38 k-points): from 16 s (4×4×4 k-mesh) to 20 s (48 k-points) on 4 vCPUs (AMD EPYC), summing to 56 s.", "Together these used 31 vCPU-minutes."]}}